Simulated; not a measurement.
{"fragment": "Al(CH3CH(CH2)CH3)F", "formula": "AlC4H9F", "abbreviations": {"CH3CH(CH2)CH3": "isobutyl, C4H9"}, "face": "NiAl(110)", "about": "Part of a network of reactions for the thermal atomic layer deposition of NiAl on itself. The slab was cut from the crystal at rev-vdW-DF2's lattice (a = 2.881 Å), and is 6.2 Å thick, with its lowest 50% of atoms held and Al and Ni outermost. In rev-vdW-DF2 it had the lowest surface energy of 8 endings of 5 low-index faces that aren't polar, each in its smallest cell, at chemical potentials midway between those of the film's equilibria with its two neighbouring solids. In rev-vdW-DF2's tests of this slab with Cl, CO and an adatom, a finer k-mesh than the energies' moved an energy of adsorption by up to 0.02 eV (1.2%), a wider cell (where the site was the same) by 0.01 eV (1.1%), and more held layers by 0.04 eV (2.9%), where the percentages are of those energies' mean size.", "method": "Plane-wave PAW DFT. rev-vdW-DF2 made the structures and vibrations, from starts that learned potentials proposed, and r²SCAN+rVV10, optB88-vdW and RPBE are single points on those structures. optB88-vdW is close kin to rev-vdW-DF2, so their agreement shows little, and RPBE has no dispersion, so it binds large fragments too weakly. A star marks what is adsorbed. Each fragment is alone in its cell on a clean face, where a film that grows is crowded and rough. Energies are electronic, with no zero-point energy unless they say so. The slab is Al32Ni32, with its lowest 32 atoms held, in a cell of 0.94 nm² by 25 Å, with a dipole correction. Its k-mesh is 2×2 shifted for structures and 3×3 for energies, which are extrapolated from a Gaussian smearing of 0.2 eV. Each energy had a search for lower electronic states. rev-vdW-DF2's also tested for a magnet, and the other methods have spin only where it found one. Free molecules and solids were relaxed in rev-vdW-DF2 too, in cells and meshes of their own, and each method has one cutoff for them and the slab. Atoms count as bonded within 1.22 times the sum of their covalent radii plus 0.1 Å, and hollows of different stacking aren't told apart. Wavenumbers are with the slab held still, so by the reduced mass the stretch of a bond to one of its atoms is too low, by up to about half where that atom is much the lighter.", "search": "The learned potential PET-MAD relaxed 112 starts, which were made by docking it at random sites. It then tried 96 changes to the lowest. Another learned potential relaxed 144 more starts. DFT relaxed 5 of the proposed structures.", "known_errors": ["Against 9 binding energies of H, O and small molecules on Ru, Rh and Ir, derived from measurements, the mean absolute error was 0.33 eV (29% of the mean size) in rev-vdW-DF2, 0.49 (43%) in r²SCAN+rVV10, 0.33 (29%) in optB88-vdW and 0.29 (25%) in RPBE. In rev-vdW-DF2, all of them were too strong. RPBE's error is mostly that of NH₃ and two alkanes, which it binds too weakly or not at all. In rev-vdW-DF2, 7 differences between them of over 0.2 eV (0.61 on average) were 25% off, and 100% had the right sign. So rev-vdW-DF2 missed our pass mark (0.2 eV and 25%, with differences under 50% off and 85% right in sign). Trends between faces are barely tested. No measured case had a halogen, a precursor or a large ligand, or was on Mo or a compound.", "In all 26 whole reactions that were checked against tabulated enthalpies (of metal halides, carbonyls and RuO₄), all four methods put the way from the gaseous precursor to the film too far uphill, by a mean 1.6 to 1.9 eV a molecule (47% to 57% of the mean size). Their spread doesn't show this error, and how it's shared among the steps is unknown.", "A random 75 early fragments were searched again, about three times as hard and from another seed. In rev-vdW-DF2 that found a state over 0.1 eV lower (3% of a mean formation energy) in 6 of them, by at most 0.8 eV. The larger ones among them had had about 50 to 65 starts on PET-MAD, where later ones have 112."], "formation_energy_eV": {"reaction": "Al(solid) + 4 CH4(g) + HF(g) → Al(CH3CH(CH2)CH3)F* + 4 H2(g)", "rev-vdW-DF2": -0.29, "r²SCAN+rVV10": -0.19, "optB88-vdW": -0.53, "RPBE": 1.11, "range": "1.64 eV, 309% of their mean size (0.34 eV without RPBE)", "signs": "differ, but only by RPBE's"}, "in_rev-vdW-DF2": {"bonded": "Al to 2 Al and 2 Ni; F to 1 Al", "bonds_to_the_slab_Å": {"Al1–Ni(s)": [2.45, 2.47], "Al1–Al(s)": [2.74, 2.91], "F15–Al(s)": [1.94]}, "own_bonds_Å": {"Al1–C2": 1.97, "C2–C5": 1.54, "C5–C7": 1.53, "C5–C11": 1.53, "Al1–F15": 1.82}, "bader_charge_e": 0.25, "bader_charges_e": {"Al1": 1.93, "C2": -0.69, "C5": 0.08, "C7": 0.03, "C11": 0.01, "F15": -0.96}, "work_function_eV": {"clean": 4.89, "with_it": 4.61}, "d_band_centre_of_the_bonded_atoms_when_clean_eV": -1.53, "largest_move_of_a_slab_atom_Å": 0.19, "wavenumbers_cm-1": "17i 38 59 81 91 124 145 194 203 240 269 280 347 371 420 512 620 656 802 894 932 938 992 1042 1135 1156 1177 1296 1312 1346 1363 1385 1431 1435 1447 1452 2802 2900 2911 2925 2946 2967 2990 2996 3000", "poses_and_their_eV_above_it_on_the_structures_mesh": [["Al to 2 Al and 2 Ni; F to 1 Al", 0.0], ["Al to 2 Al and 2 Ni; F to 1 Al", 0.03]], "structure_Å": "Al1 0.00 0.00 1.88; C2 -0.72 0.62 3.60; H3 -0.40 -0.05 4.42; H4 -0.23 1.59 3.79; C5 -2.26 0.79 3.62; H6 -2.58 1.24 2.65; C7 -2.72 1.74 4.72; H8 -3.81 1.86 4.71; H9 -2.26 2.74 4.59; H10 -2.42 1.36 5.71; C11 -2.95 -0.57 3.75; H12 -2.62 -1.27 2.96; H13 -2.71 -1.03 4.72; H14 -4.05 -0.47 3.67; F15 1.49 -1.02 2.06; Al(s) -1.75 1.26 -0.07; Al(s) 1.74 -1.21 0.14; Ni(s) 0.75 1.18 -0.15; Ni(s) -0.84 -1.07 -0.15"}, "run_times": ["a search for a fragment's poses with the learned potential PET-MAD (79 atoms): 740 s on 16 vCPUs (Intel Xeon).", "relaxations with a learned potential, and not DFT (79 atoms): 47 s on one shared H100.", "rev-vdW-DF2 relaxation of a slab, 6 runs (64 to 79 atoms): 23 to 382 s each on 16 vCPUs (AMD EPYC, Intel Xeon).", "rev-vdW-DF2 single point on a slab, with a search for lower electronic states, 3 runs (64 to 79 atoms): 12 to 166 s each on 16 vCPUs (AMD EPYC).", "r²SCAN+rVV10 single point on a slab, with a search for lower electronic states, 2 runs (64 to 79 atoms): 68 to 408 s each on 16 vCPUs (AMD EPYC, Intel Xeon).", "optB88-vdW single point on a slab, with a search for lower electronic states, 2 runs (64 to 79 atoms): 25 to 103 s each on 16 vCPUs (AMD EPYC, Intel Xeon).", "RPBE single point on a slab, with a search for lower electronic states, 2 runs (64 to 79 atoms): 17 to 28 s each on 16 vCPUs (AMD EPYC).", "rev-vdW-DF2 force constants of an adsorbate by finite differences in the DFT code, 3 runs (79 atoms): 259 to 838 s each on 16 vCPUs (AMD EPYC, Intel Xeon)."]}